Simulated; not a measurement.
{"formula": "Y2FeGaC", "space_group": "P4/mmm", "property": "magnetocrystalline anisotropy and orbital moments", "method": {"name": "r²SCAN with spin–orbit coupling, in the projected form, by second variation, summed by tetrahedra", "program": "dft", "known_error": "On 20 ferromagnetic metals in our tests, given their measured structures and orders, it had the measured easy direction for 16 and the anisotropy constant within a factor of two for 10, but another order can reverse its sign. r²SCAN has no unique form for spins that can tilt. On 60 random magnets with small cells, in the DFT code but with smearing, older PAW data and coarser k-meshes, the spin–orbit part in its multicollinear form, which we trust less, differed from the projected form's by a median of 21%, and had the other sign for 6. In the projected form, second variation came within 10% of self-consistent runs for 56 of the 58 of those that had both."}, "notes": ["The anisotropy is for 0 K, and includes the dipolar energy. We haven't tested the orbital moments against measurements.", "The remaining notes are on the crystal's structure and ground state.", "r²SCAN puts the magnetic metals Cr, Fe and Co too low in energy beside many of their compounds, so one that has been made can seem unstable, most of all where that element is among its competing phases.", "r²SCAN can give a metal moments that are too large, or that the real one lacks, and can choose the wrong order."], "structure": {"cell": {"a": 4.98, "c": 3.756}, "sites": [["Y", "2e", 0, 0.5, 0.5], ["Fe", "1a", 0, 0, 0], ["Ga", "1c", 0.5, 0.5, 0], ["C", "1b", 0, 0, 0.5]], "relaxed_in": "r²SCAN", "starting_structure": "a calculated one from the Alexandria database"}, "values": {"anisotropy_constant_MJ_per_m3": 0.49, "anisotropy_energy_meV_per_magnetic_atom": 0.29, "easy_axis": "c", "hard_axis": "a", "direction_is_clear_of_the_k_point_error": true, "orbital_moments_μB": {"spins along c": {"Fe": 0.063}, "spins along b": {"Fe": 0.031}}}, "ground_state": {"method": "r²SCAN", "program": "dft", "energy_above_hull_meV_per_atom": 30, "magnetic_order": "antiferromagnetic"}, "notes_on_the_results": {"notes": ["In the calculated order, spins are opposed in all of the Fe–Fe pairs at 3.76 Å and in half at 4.98 Å. The real crystal's pattern can be another.", "Spin–orbit coupling is added to the collinear state by second variation. In r²SCAN the spin moments within atomic spheres are Fe ±2.15 μB.", "The easiest direction is c. Spins along b cost 0.286 meV per magnetic atom more, and along a, the hardest, 0.329. The barrier between the first two is K = 0.49 MJ/m³, to within about 0.01 from the k-points and how they are summed. The order has less symmetry than the crystal, and this is for the domain whose spins are reversed by the shortest step along b and kept by that along a.", "In meV per magnetic atom, the energy along b less that along c is made of +0.297 from spin–orbit coupling in second variation with smearing, −0.001 from removing the smearing and −0.010 from the dipolar fields between the atoms (without a sample's shape). Half the change in each element's spin–orbit energy is Y +0.015, Fe +0.235, Ga +0.044, C −0.001. That splits what two elements cause together equally between them, and would add up to the first part if second order were exact.", "Orbital moments are means over a site's atoms, projected on orthogonalised (Löwdin) atomic orbitals, in second variation, and positive where parallel to the atom's spin.", "The dipolar part is summed over the spin density of the run without spin–orbit coupling. It leaves out each atom's field on itself, taking an atom to be all the points that lie nearest to it. With touching spheres as the atoms, it would be −0.020 meV per magnetic atom, in place of −0.010.", "In its projected form, r²SCAN sees the spin density only along the direction that is being tested, so a tilt of the spins away from that direction has no exchange field.", "The finest k-mesh has 1,728 points. The directions' energies are summed on it by tetrahedra, which have no smearing but converge more slowly with the k-mesh. The density, the spin and orbital moments and the elements' shares have a Gaussian smearing of 0.1 eV. The PAW data and the cutoff, of 561 eV, are the defaults of the DFT code."]}, "run_times": {"this_property": ["r²SCAN single point (10 atoms, 216 k-points, spin-polarised): 36 s on 4 vCPUs (Intel Xeon).", "NumPy and SciPy, dipolar sum over the spin density: 7 s on 4 vCPUs (Intel Xeon).", "r²SCAN single point with force-theorem magnetic anisotropy, continued from the converged state (10 atoms, 216 k-points, 1,728-point k-mesh for the non-self-consistent bands, spin-polarised): 4.7 min on 4 vCPUs (Intel Xeon).", "Together these used 22 vCPU-minutes."]}}